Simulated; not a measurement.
{"formula": "La3Ni2Pd2Ge4", "space_group": "Immm", "property": "Bader charges", "method": {"name": "r²SCAN, with Bader's analysis of the density", "program": "our DFT code", "known_error": "In our tests on over 100 crystals, our DFT code's and VASP's mean charges of an element differed by 0.01 e in the median, and by about 0.3 e at most, in perchlorates, where our DFT code's match a calculation with all the electrons."}, "notes": ["Sites are numbered by element in the order of the structure's list, and are given only where an element's atoms differ by 0.05 e or more.", "A Bader charge is not an oxidation state: in a salt it's usually smaller, and in an alloy it also counts how the atoms share the space.", "Our own script averages the atoms' charges, and gives any maximum of the density on a bond between two like atoms of a non-metal or metalloid to those atoms.", "Electrons between the atoms, as in an electride, count as an atom's unless the density has a maximum there."], "structure": {"cell": {"a": 4.172, "b": 4.324, "c": 24.781}, "sites": [["La", "2a", 0, 0, 0], ["La", "4j", 0.5, 0, 0.3469], ["Ni", "4i", 0, 0, 0.2497], ["Pd", "4j", 0.5, 0, 0.1013], ["Ge", "4i", 0, 0, 0.4495], ["Ge", "4j", 0.5, 0, 0.2043]], "relaxed_in": "r²SCAN", "starting_structure": "a calculated one from the Open Quantum Materials Database"}, "values": {"mean_charges_e": {"La": 1.58, "Ni": -0.35, "Pd": -0.9, "Ge": -0.56}, "charges_of_unlike_sites_e": {"Ge1": -0.7, "Ge2": -0.41}, "mean_basin_volumes_Å3": {"La": 21.7, "Ni": 14.5, "Pd": 23.4, "Ge": 20.6}}, "ground_state": {"method": "r²SCAN", "program": "our DFT code", "energy_above_hull_meV_per_atom": 0, "magnetic_order": "none"}, "run_times": {"this_property": ["Our DFT code, r²SCAN single point with Bader charges (11 atoms, 400 k-points): 44 s on 4 vCPUs (AMD EPYC)."]}}